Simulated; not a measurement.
{"formula": "TiTaCo2Ir2Zn2", "space_group": "P-4m2", "property": "orbital make-up of the electronic states", "method": {"name": "r²SCAN, with Löwdin's projections of the states", "program": "our DFT code", "known_error": "In our tests on 61 crystals, our DFT code and VASP agreed within 0.05 eV on a centre and 1 point on a share nine times in ten, but another choice of orbitals often changes a share by 10 to 60% of itself, and typically moves a centre by 0.1 eV, or by 0.3 for an early metal's d and 0.7 for a metal's p."}, "notes": ["Our DFT code projects the states on free atoms' orbitals, made orthogonal by Löwdin's method, and our own script averages over energy, so counts and shares are approximate.", "A shell's centre is the mean energy of the middle 80% of its filled states, over all its element's atoms, and its marks are the means around their 10% and 90% points. Its count includes its share of the bonds, so a formally empty shell has one too.", "In our tests against measurement (in arXiv:1505.05245 and arXiv:2007.11150), r²SCAN put the d states of Zn and Cd 1.6 to 3.2 eV too high.", "Energies are from the Fermi level, and states are counted down to −12 eV, or −17 for Ti 3d, Ta 5d and Zn 3d. A shell may have gaps between its marks, so its centre is a mean and needn't be a level. Weight in a distant band can pull a mark far out, and the centre too.", "Densities of states are of both spins, and are converged to about 5%, except beside narrow peaks and in dips. Those at the Fermi level are averaged over about 0.1 eV, so beside a steep edge they take in its tail.", "The rest of the states lies in shells that aren't named, such as most elements' outer s, or in no orbital, as between the atoms. Most metals' empty p shells aren't projected on, so their neighbours' counts and shares take in part of that weight.", "These states are calculated without spin–orbit coupling, which would split Ir 5d and Ta 5d.", "The remaining notes are on the crystal's structure and ground state.", "r²SCAN puts the magnetic metals Cr, Fe and Co too low in energy beside many of their compounds, so one that has been made can seem unstable, most of all where that element is among its competing phases.", "r²SCAN can give a metal moments that are too large, or that the real one lacks, and can choose the wrong order."], "structure": {"cell": {"a": 4.266, "c": 6.027}, "sites": [["Ti", "1a", 0, 0, 0], ["Ta", "1c", 0.5, 0.5, 0.5], ["Co", "2g", 0, 0.5, 0.2464], ["Ir", "2g", 0, 0.5, 0.752], ["Zn", "1b", 0.5, 0.5, 0], ["Zn", "1d", 0, 0, 0.5]], "relaxed_in": "r²SCAN", "starting_structure": "a calculated one from the Open Quantum Materials Database"}, "values": {"filled_shells": {"Ti 3d": {"electrons_per_atom": 2.9, "centre_eV": -2.42, "lower_mark_eV": -5.2, "upper_mark_eV": -0.6}, "Ta 5d": {"electrons_per_atom": 4.1, "centre_eV": -3.31, "lower_mark_eV": -6.1, "upper_mark_eV": -0.9}, "Co 3d": {"electrons_per_atom": 7.9, "centre_eV": -2.02, "lower_mark_eV": -3.8, "upper_mark_eV": -0.8}, "Ir 5d": {"electrons_per_atom": 8.1, "centre_eV": -3.29, "lower_mark_eV": -5.6, "upper_mark_eV": -1.4}, "Zn 3d": {"electrons_per_atom": 9.9, "centre_eV": -7.18, "lower_mark_eV": -7.4, "upper_mark_eV": -6.3}}, "states_at_the_fermi_level_per_eV_per_atom": 0.28, "mean_states_per_eV_per_atom_in_ranges_from_the_fermi_level": {"−1.5 to 0 eV": 0.9, "−0.3 to 0 eV": 0.35, "0 to 0.3 eV": 0.26, "0 to 1.5 eV": 0.4}, "shares_at_the_fermi_level_percent": {"Co 3d": 23, "Ir 5d": 19, "Ti 3d": 19, "Ta 5d": 14, "Zn 3d": 1, "the rest": 23}, "states_at_the_fermi_level_per_eV_per_atom_of_its_element": {"Ti 3d": 0.42, "Ta 5d": 0.32, "Co 3d": 0.26, "Ir 5d": 0.22, "Zn 3d": 0.01}}, "ground_state": {"method": "r²SCAN", "program": "our DFT code", "energy_above_hull_meV_per_atom": 2, "magnetic_order": "antiferromagnetic"}, "notes_on_the_results": {"notes": ["Within 1.5 eV of the Fermi level the density of states, per eV and atom and averaged over about 0.1 eV, is highest (1.48) at −1.25 eV. Within 1.5 eV of the Fermi level it is lowest (0.096) at +1.20 eV."]}, "run_times": {"this_property": ["Our DFT code, r²SCAN single point with density of states (16 atoms, 6×6×6 k-mesh, 11×11×11 k-mesh for the density of states, spin-polarised): 4.3 min on 16 vCPUs (AMD EPYC)."]}}